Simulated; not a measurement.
{"formula": "KCdAs", "space_group": "P4/nmm", "property": "spin–orbit splittings at the band edges", "method": {"name": "r²SCAN with spin–orbit coupling", "program": "dft", "known_error": "In our tests on 11 semiconductors with no atom heavier than tellurium, r²SCAN's split-off energies were typically 5% under the measured ones (in Carrier and Wei, arXiv:cond-mat/0403409), while its gaps are usually too narrow, and its spin splittings have had only one test against measurement (Sakano et al., arXiv:1205.3005)."}, "notes": ["The bands, and so the gap, were made self-consistent with spin–orbit coupling, with no atom moved.", "The crystal has an inversion, which with time reversal keeps every level twofold, so no band's spins are split."], "caution": "The crystal's structure or ground state is in some doubt; see the notes after the results.", "values": {"r²SCAN_gap_without_the_coupling_eV": 0.7, "r²SCAN_gap_with_the_coupling_eV": 0.62, "valence_top_at": "Z", "conduction_bottom_at": "Γ", "valence_spin_splitting_meV": 0, "valence_spin_splitting_coefficient_α_eV_Å": 0, "conduction_spin_splitting_meV": 0, "conduction_spin_splitting_coefficient_α_eV_Å": 0}, "structure": {"origin_choice": 2, "cell": {"a": 4.538, "c": 7.852}, "sites": [["K", "2c", 0.25, 0.25, 0.3506], ["Cd", "2a", 0.75, 0.25, 0], ["As", "2c", 0.25, 0.25, 0.7919]], "relaxed_in": "r²SCAN+rVV10", "starting_structure": "a calculated one from the Materials Project"}, "ground_state": {"method": "r²SCAN+rVV10", "program": "dft", "energy_above_hull_meV_per_atom": 0, "magnetic_order": "none"}, "notes_on_the_results": {"notes": ["Without the coupling, neither edge is a threefold level that lies clear of the other bands, so no split-off energy is given.", "The remaining notes are on the crystal's structure and ground state.", "At its size, the gap in r²SCAN+rVV10 is typically 20 to 40% too narrow, by our tests, and can be under half the real one."]}, "run_times": {"this_property": ["r²SCAN single point, 2 runs (6 atoms): 6 s (75 k-points) and 6 s (216 k-points) on 4 vCPUs (AMD EPYC).", "r²SCAN single point with band energies, 4 runs (6 atoms, 128 k-points): from 4 s (bands at 6 k-points) to 7 s (bands at 4 k-points) on 4 vCPUs (AMD EPYC), summing to 23 s.", "r²SCAN+SOC single point with band energies (6 atoms, 100 k-points, with a search for the band edges over many further k-points): 7 s on 16 vCPUs (AMD EPYC).", "Together these used 4.2 vCPU-minutes."]}}